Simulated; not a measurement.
{"formula": "SrPd2Au4", "space_group": "I4/mmm", "property": "Bader charges", "method": {"name": "r²SCAN, with Bader's analysis of the density", "program": "our DFT code", "known_error": "In our tests on over 100 crystals, our DFT code's and VASP's mean charges of an element differed by 0.01 e in the median, and by about 0.3 e at most, in perchlorates, where our DFT code's match a calculation with all the electrons."}, "notes": ["A Bader charge is not an oxidation state: in a salt it's usually smaller, and in an alloy it also counts how the atoms share the space.", "Our own script averages the atoms' charges, and gives any maximum of the density on a bond between two like atoms of a non-metal or metalloid to those atoms.", "Electrons between the atoms, as in an electride, count as an atom's unless the density has a maximum there.", "The values leave out spin–orbit coupling."], "values": {"mean_charges_e": {"Sr": 1.46, "Pd": -0.03, "Au": -0.35}, "mean_basin_volumes_Å3": {"Sr": 16.6, "Pd": 16.9, "Au": 20.9}}, "structure": {"cell": {"a": 7.03, "c": 5.431}, "sites": [["Sr", "2a", 0, 0, 0], ["Pd", "4d", 0, 0.5, 0.25], ["Au", "8h", 0.3024, 0.3024, 0]], "relaxed_in": "r²SCAN", "starting_structure": "a calculated one from the Alexandria database"}, "ground_state": {"method": "r²SCAN", "program": "our DFT code", "energy_above_hull_meV_per_atom": 20, "magnetic_order": "none"}, "run_times": {"this_property": ["Our DFT code, r²SCAN single point with Bader charges (7 atoms, 9×9×9 k-mesh): 18 s on 4 vCPUs (AMD EPYC)."]}}